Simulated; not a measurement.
{"formula": "Sc3CrO6", "space_group": "R-3", "property": "Bader charges", "method": {"name": "r²SCAN+U (U = 1 eV on Cr), with Bader's analysis of the density", "program": "our DFT code", "known_error": "In our tests on over 100 crystals, our DFT code's and VASP's mean charges of an element differed by 0.01 e in the median, and by about 0.3 e at most, in perchlorates, where our DFT code's match a calculation with all the electrons."}, "notes": ["A Bader charge is not an oxidation state: in a salt it's usually smaller, and in an alloy it also counts how the atoms share the space.", "Our own script averages the atoms' charges, and gives any maximum of the density on a bond between two like atoms of a non-metal or metalloid to those atoms.", "The remaining notes are on the crystal's structure and ground state.", "In our tests on oxides, the gap in r²SCAN with a U missed measured ones by 0.5 eV on average, and was about as often too wide as too narrow.", "r²SCAN+U can choose the wrong magnetic order, or give one to a crystal that really has none."], "caution": "The crystal's structure or ground state is in some doubt; see the notes after the results.", "structure": {"cell": {"a": 8.773, "c": 10.225}, "sites": [["Sc", "18f", 0.0426, 0.2673, 0.2051], ["Cr", "3a", 0, 0, 0], ["Cr", "3b", 0, 0, 0.5], ["O", "18f", 0.0247, 0.2087, 0.4009], ["O", "18f", 0.0274, 0.1867, 0.8784]], "relaxed_in": "r²SCAN+U (U = 1 eV on Cr)", "starting_structure": "a calculated one from the Alexandria database"}, "values": {"mean_charges_e": {"Sc": 2.1, "Cr": 1.86, "O": -1.36}, "mean_basin_volumes_Å3": {"Sc": 8.6, "Cr": 7.7, "O": 13.3}}, "ground_state": {"method": "r²SCAN+U", "program": "our DFT code", "energy_above_hull_meV_per_atom": 0, "magnetic_order": "ferromagnetic", "kind_of_order_is_decided_in_this_method": false}, "notes_on_the_results": {"notes": ["The remaining notes are on the crystal's structure and ground state.", "The magnetic order is undecided, since the lowest states are too close to rank with confidence.", "The gap depends on the order: in r²SCAN+U and on the same k-points, another state, with opposed spins and no net moment, has a gap that is 0.24 eV wider."]}, "run_times": {"this_property": ["Our DFT code, r²SCAN+U single point with Bader charges (20 atoms, 6×6×6 k-mesh, spin-polarised): 28 s on 16 vCPUs (AMD EPYC)."]}}